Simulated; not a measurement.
{"formula": "SiC", "space_group": "F-43m", "property": "a dopant's or impurity's charge states, levels and formation energy", "of": {"defect": "Mn on C's site"}, "series": ["Guests on C's site in SiC (F-43m)", "Mn on C's site in different crystals"], "results": {"r²SCAN": {"method": {"name": "r²SCAN supercell at one k-point, searched from several starting structures in PBEsol, corrected for its size, and set against HSE06's band edges, with the energies of the states that are stable or nearly so from a larger supercell of 144 atoms", "program": "VASP 6.6.1 for the supercells and the alignment of the band edges, and our DFT code for the host's permittivities, gap in HSE06 and competing phases, with our own scripts for the search, the relaxations and the size correction", "known_error": "As it's run here, against 45 measured levels of 3d metals on a site (19 in Si or Ge), this method was 0.21 eV off on average, or 17% of the gap (101% at worst), and mostly too high, where guessing mid-gap is 24% off. Any that it didn't find in the gap (8) count as at its edge. That missed our pass mark, since it often mistook the change from one guest to another. As it's run here, 30 levels of 3d metals were 0.19 eV from measured ones on average, or 22% of their mean depth, and mostly too high. Any that it didn't find in the gap (1) count as at its edge. The tests of the method as it's run here weren't blind: the calculation, and our rules for which values count, were refined after results on those cases had been seen, though nothing was fitted to them. With earlier builds and no larger supercell, a blind test passed our mark on 28 levels of Ti to Cu, nearly all in tetrahedral semiconductors, whose depths were 0.18 eV from measured ones on average (21% of the mean depth), though both in gaps of over 3.5 eV were 0.8 eV too high. Formation energies were checked only for 8 interstitial 3d metals in Si, and were 0.43 eV (16%) from measured ones on average, and mostly too low.", "formation_energies": "They are VASP's, all lowered by 0.09 eV, which is our DFT code's difference from it on single points at a charge of +2, each with its own elements. That is because VASP's PAW files here are lighter."}, "values": {"host_band_gap_in_HSE06_eV": 2.23, "stable_charges": [2, 1, 0], "transition_levels": [{"charges": "+2/+1", "above_valence_band_eV": 1.42, "below_conduction_band_eV": 0.81}, {"charges": "+1/0", "above_valence_band_eV": 2.06, "below_conduction_band_eV": 0.16}], "formation_energy_with_fermi_level_at_valence_band_top_eV": {"+3": 2.94, "+2": 2.69, "+1": 4.11, "0": 6.17, "-1": 8.78}, "formation_energy_with_fermi_level_in_mid_gap_eV": 4.92, "growth_for_these_energies": {"favours_the_defect": "most", "chemical_potentials_from_elements_at_0_K_eV": {"Mn": -0.66, "C": -0.46}, "in_equilibrium_with": ["solid MnSi from the Materials Project"]}, "unpaired_electrons": {"+2": 3, "+1": 2, "0": 1}, "further_charges_may_be_stable": true}, "bader_charges": {"method": "Bader's partition of r²SCAN's density in our DFT code, on VASP's structures and spins, in units of e. They are usually much smaller than formal charges.", "by_the_cell's_charge": {"+2": {"guest": 0.17, "atom_that_it_replaces": -2.89, "nearest_neighbours": [{"element": "Si", "count": 4, "mean_charge": 2.44, "in_the_perfect_crystal": 2.89}, {"element": "C", "count": 3, "mean_charge": -2.74, "in_the_perfect_crystal": -2.89}]}, "+1": {"guest": -0.5, "atom_that_it_replaces": -2.89, "nearest_neighbours": [{"element": "Si", "count": 3, "mean_charge": 2.48, "in_the_perfect_crystal": 2.89}, {"element": "C", "count": 3, "mean_charge": -2.82, "in_the_perfect_crystal": -2.89}]}, "0": {"guest": -0.67, "atom_that_it_replaces": -2.89, "nearest_neighbours": [{"element": "Si", "count": 3, "mean_charge": 2.39, "in_the_perfect_crystal": 2.89}, {"element": "C", "count": 3, "mean_charge": -2.85, "in_the_perfect_crystal": -2.89}]}}}, "second_code": {"method": "Our DFT code repeated the stable states in r²SCAN as single points on VASP's structures and spins, with its own PAW files and its own energies of the elements. It then searched each for a lower electronic state, with the spin free and the atoms held. The structures, the band edges, any change in a larger supercell and any hydrogen-like estimate are taken from the first calculation, so those aren't checked.", "levels_above_valence_band": {"(+2/+1)": {"VASP_eV": 1.42, "dft_eV": 1.44, "difference_as_percent_of_the_gap": 0.8}, "(+1/0)": {"VASP_eV": 2.06, "dft_eV": 2.07, "difference_as_percent_of_the_gap": 0.4}}, "formation_energy_from_the_elements_in_mid_gap": {"VASP_eV": 4.8, "dft_eV": 4.71, "difference_as_percent": -1.8}, "search_by_charge": {"+2": "It found no state more than 0.05 eV lower.", "+1": "It found no state more than 0.05 eV lower.", "0": "It found no state more than 0.05 eV lower."}}}, "HSE06": {"method": {"name": "HSE06 supercell at one k-point, with the atoms relaxed from where r²SCAN left them after a search in PBEsol, and corrected for its size, with r²SCAN's changes of energy in a larger supercell of 144 atoms", "program": "Our DFT code, after the semilocal runs in VASP 6.6.1, with our own scripts for the search, the relaxations and the size correction", "known_error": "As it's run here, against 45 measured levels of 3d metals on a site (19 in Si or Ge), this method was 0.18 eV off on average, or 16% of the gap (101% at worst), where guessing mid-gap is 24% off. Any that it didn't find in the gap (7) count as at its edge. That missed our pass mark, since it often mistook the change from one guest to another. As it's run here, 30 levels of 3d metals were 0.18 eV from measured ones on average, or 21% of their mean depth. Any that it didn't find in the gap (5) count as at its edge. The tests of the method as it's run here weren't blind: the calculation, and our rules for which values count, were refined after results on those cases had been seen, though nothing was fitted to them."}, "values": {"host_band_gap_eV": 2.23, "stable_charges": [2, 1, 0], "transition_levels": [{"charges": "+2/+1", "above_valence_band_eV": 1.55, "below_conduction_band_eV": 0.67}, {"charges": "+1/0", "above_valence_band_eV": 2.1, "below_conduction_band_eV": 0.12}], "capture_of_a_carrier": {"charge_before": 1, "captures": "hole", "zero_phonon_line_eV": 1.55, "relaxation_energy_eV": 0.7, "mean_phonon_energy_meV": 51, "huang_rhys_factor": 13.6, "classical_barrier_to_nonradiative_capture_eV": 0.26, "emission_peak_if_radiative_eV": 0.85, "emission_width_at_300_K_eV": 0.51}}}, "DD-RSH-CAM": {"method": {"name": "DD-RSH-CAM supercell at one k-point, with the atoms relaxed from where r²SCAN left them after a search in PBEsol, and corrected for its size, with r²SCAN's changes of energy in a larger supercell of 144 atoms", "program": "Our DFT code, after the semilocal runs in VASP 6.6.1, with our own scripts for the search, the relaxations and the size correction", "known_error": "As it's run here, against 42 measured levels of 3d metals on a site (19 in Si or Ge), this method was 0.23 eV off on average, or 19% of the gap (89% at worst), where guessing mid-gap is 24% off. Any that it didn't find in the gap (7) count as at its edge. That missed our pass mark, since it often mistook the change from one guest to another. It gave no value for 3 more. As it's run here, 27 levels of 3d metals were 0.44 eV from measured ones on average, or 51% of their mean depth. We count that as a miss. Any that it didn't find in the gap (7) count as at its edge. It gave no value for 3 more, which may be the harder ones. The tests of the method as it's run here weren't blind: the calculation, and our rules for which values count, were refined after results on those cases had been seen, though nothing was fitted to them."}, "values": {"host_band_gap_eV": 2.44, "stable_charges": [3, 2, 1, 0], "further_charges_may_be_stable": true, "transition_levels": [{"charges": "+3/+2", "above_valence_band_eV": 0.29, "below_conduction_band_eV": 2.16}, {"charges": "+2/+1", "above_valence_band_eV": 1.9, "below_conduction_band_eV": 0.54}, {"charges": "+1/0", "above_valence_band_eV": null, "below_conduction_band_eV": null}]}}}, "formation_energy_from_the_elements_in_mid_gap": {"about": "The guest comes from its element at 0 K, and any atom that it replaces returns to its own, so no compound limits their chemical potentials. The Fermi level is in the middle of HSE06's gap, and each method has its own lowest charge there. The elements have r²SCAN's structures and magnetic orders in each method, but for weak moments and moves worth under 0.05 eV, and any change that r²SCAN found in a larger supercell is added in each. Unless it's noted otherwise, the r²SCAN and rev-vdW-DF2 values are VASP's, shifted by our DFT code's difference from it on single points in r²SCAN. The HSE06 value comes from the same code and supercells as its levels, with no dispersion forces. The rev-vdW-DF2 value comes from single points in VASP on r²SCAN's structures and spins, at each charge within 0.5 eV of the lowest in r²SCAN. HSE06's and rev-vdW-DF2's formation energies haven't been checked against measurements. HSE06's value rests on elemental Mn, and a hybrid is poorly suited to a magnetic metal.", "r²SCAN": {"program": "VASP, shifted towards our DFT code", "charge": 2, "energy_eV": 4.71}, "HSE06": {"program": "our DFT code", "charge": 2, "energy_eV": 4.89, "by_charge_with_fermi_level_at_valence_band_top_eV": {"+2": 2.66, "+1": 4.22, "0": 6.32}}, "rev-vdW-DF2": {"program": "VASP, shifted towards our DFT code", "charge": 2, "energy_eV": 4.64}, "agreement": {"on_the_sign": "they agree", "spread_eV": 0.25, "spread_as_percent_of_the_mean_size": 5}}, "explaining_quantities": {"about": "These are for the first supercell, and the charges that came out stable, except those whose energy is only an estimate. Each functional relaxes from the last one's structure, and stops once it's predicted to gain under 8 meV more (16 in r²SCAN, after its first step), so distances may be a few hundredths of an Å off its own minimum, or still the last one's. One k-point can split bonds that should be equal, by as much as 6% for a soft centre in a narrow gap, and so a splitting of that size doesn't show a real distortion. A guest's move off its site may be false too. Orbitals are Kohn–Sham ones at the supercell's one k-point, which misses the band edges, and count from that functional's own valence-band top with no correction for the cell's charge, so they aren't transition levels. The nearest atoms needn't all be bonded.", "host_band_edges_on_r²SCAN's_structure_with_the_mean_potentials_aligned": {"r²SCAN": {"valence_band_top_eV": 0.0, "conduction_band_bottom_eV": 1.72}, "HSE06": {"valence_band_top_eV": -0.49, "conduction_band_bottom_eV": 1.74}}, "host_static_permittivity_in_r²SCAN_principal_values": [9.9, 9.9, 9.9], "r²SCAN": {"moments_and_shares": "within VASP's atomic spheres", "nearest_atoms_of_the_replaced_atom_Å": {"Si": [1.89, 1.89, 1.89, 1.89]}, "by_charge": {"+2": {"nearest_atoms_Å": {"C": [2.07, 2.07, 2.08], "Si": [2.2, 2.2, 2.2, 2.52, 2.52, 2.53]}, "guest_off_its_site_Å": 1.48, "largest_move_of_a_host_atom_Å": 0.24, "the_cell's_moment_μB": 3, "moment_on_the_guest_μB": 2.54, "highest_filled_orbital": {"eV": 0.01, "percent_on_the_guest": 46}, "lowest_empty_orbital": {"eV": 1.78, "percent_on_the_guest": 66}}, "+1": {"nearest_atoms_Å": {"Si": [2.13, 2.14, 2.14], "C": [2.27, 2.28, 2.28]}, "guest_off_its_site_Å": 1.08, "largest_move_of_a_host_atom_Å": 0.31, "the_cell's_moment_μB": 2, "moment_on_the_guest_μB": 1.93, "highest_filled_orbital": {"eV": 0.8, "percent_on_the_guest": 67}, "lowest_empty_orbital": {"eV": 2.0, "percent_on_the_guest": 62}}, "0": {"nearest_atoms_Å": {"Si": [2.1, 2.1, 2.1], "C": [2.19, 2.26, 2.29]}, "guest_off_its_site_Å": 1.15, "largest_move_of_a_host_atom_Å": 0.31, "the_cell's_moment_μB": 1, "moment_on_the_guest_μB": 1.22, "highest_filled_orbital": {"eV": 1.44, "percent_on_the_guest": 72}, "lowest_empty_orbital": {"eV": 2.27, "percent_on_the_guest": 66}}}}, "HSE06": {"moments_and_shares": "Hirshfeld's and Voronoi's, in our DFT code", "nearest_atoms_of_the_replaced_atom_Å": {"Si": [1.89, 1.89, 1.89, 1.89]}, "by_charge": {"+2": {"nearest_atoms_Å": {"C": [2.07, 2.08, 2.08], "Si": [2.21, 2.21, 2.21, 2.53, 2.53, 2.53]}, "guest_off_its_site_Å": 1.46, "largest_move_of_a_host_atom_Å": 0.26, "the_cell's_moment_μB": 3, "moment_on_the_guest_μB": 2.68, "highest_filled_orbital": {"eV": 0.08, "percent_on_the_guest": 30}, "lowest_empty_orbital": {"eV": 2.53, "percent_on_the_guest": 13}}, "+1": {"nearest_atoms_Å": {"Si": [2.15, 2.15, 2.16], "C": [2.27, 2.28, 2.28]}, "guest_off_its_site_Å": 1.07, "largest_move_of_a_host_atom_Å": 0.32, "the_cell's_moment_μB": 2, "moment_on_the_guest_μB": 2.21, "highest_filled_orbital": {"eV": 0.92, "percent_on_the_guest": 44}, "lowest_empty_orbital": {"eV": 2.74, "percent_on_the_guest": 17}}, "0": {"nearest_atoms_Å": {"Si": [2.1, 2.1, 2.12], "C": [2.2, 2.26, 2.31]}, "guest_off_its_site_Å": 1.13, "largest_move_of_a_host_atom_Å": 0.33, "the_cell's_moment_μB": 1, "moment_on_the_guest_μB": 1.47, "highest_filled_orbital": {"eV": 1.51, "percent_on_the_guest": 43}, "lowest_empty_orbital": {"eV": 3.02, "percent_on_the_guest": 11}}}}, "DD-RSH-CAM": {"moments_and_shares": "Hirshfeld's and Voronoi's, in our DFT code", "nearest_atoms_of_the_replaced_atom_Å": {"Si": [1.89, 1.89, 1.89, 1.89]}, "by_charge": {"+3": {"nearest_atoms_Å": {"C": [2.08, 2.09, 2.15], "Si": [2.24, 2.25, 2.36, 2.55, 2.59]}, "guest_off_its_site_Å": 1.4, "largest_move_of_a_host_atom_Å": 0.4, "the_cell's_moment_μB": 4, "moment_on_the_guest_μB": 3.71, "highest_filled_orbital": {"eV": 0.22, "percent_on_the_guest": 29}, "lowest_empty_orbital": {"eV": 1.9, "percent_on_the_guest": 24}}, "+2": {"nearest_atoms_Å": {"C": [2.1, 2.1, 2.11], "Si": [2.23, 2.23, 2.23, 2.56, 2.56, 2.56]}, "guest_off_its_site_Å": 1.42, "largest_move_of_a_host_atom_Å": 0.3, "the_cell's_moment_μB": 3, "moment_on_the_guest_μB": 3.33, "highest_filled_orbital": {"eV": 0.48, "percent_on_the_guest": 26}, "lowest_empty_orbital": {"eV": 2.82, "percent_on_the_guest": 8}}, "+1": {"nearest_atoms_Å": {"Si": [2.2, 2.21, 2.21, 2.7, 2.71, 2.71], "C": [2.25, 2.25, 2.25]}, "guest_off_its_site_Å": 1.15, "largest_move_of_a_host_atom_Å": 0.36, "the_cell's_moment_μB": 2, "moment_on_the_guest_μB": 3.26, "highest_filled_orbital": {"eV": 1.63, "percent_on_the_guest": 20}, "lowest_empty_orbital": {"eV": 3.07, "percent_on_the_guest": 9}}}}}, "structure": {"host": {"relaxed_in": "r²SCAN", "relaxed_by": "our DFT code", "cell": {"a": 4.357}, "sites": [["Si", "4a", 0, 0, 0], ["C", "4c", 0.25, 0.25, 0.25]], "starting_structure": "a measured one from the Crystallography Open Database"}, "defect_in_r²SCAN": {"supercell_vectors_Å": [[0.0, -4.357, 8.713], [8.713, 0.0, 4.357], [-4.357, 8.713, 0.0]], "the_16_nearest_atoms_from_the_guest_by_charge_Å": {"+2": [["C", -0.85, -1.33, -1.33], ["C", 1.34, -1.33, 0.85], ["C", 1.34, 0.86, -1.34], ["Si", -2.16, -0.29, -0.3], ["Si", 0.3, 2.16, -0.3], ["Si", 0.31, -0.29, 2.16], ["Si", 0.23, -2.5, -0.23], ["Si", 0.24, -0.24, -2.5], ["Si", 2.5, -0.23, -0.24], ["Si", -1.99, 2.0, 1.99], ["C", -3.08, -1.35, 0.88], ["C", -0.87, -1.35, 3.09], ["C", -3.09, 0.88, -1.35], ["C", -0.87, 3.09, -1.36], ["C", 1.36, 3.09, 0.87], ["C", 1.36, 0.88, 3.09]], "+1": [["Si", -1.98, -0.56, -0.57], ["Si", 0.57, 1.98, -0.57], ["Si", 0.58, -0.56, 1.98], ["C", -0.63, -1.55, -1.54], ["C", 1.55, -1.54, 0.63], ["C", 1.55, 0.63, -1.55], ["Si", 2.67, -0.45, -0.46], ["Si", 0.46, -2.67, -0.45], ["Si", 0.46, -0.47, -2.67], ["Si", -1.61, 1.62, 1.62], ["C", -2.86, -1.61, 0.65], ["C", -0.63, -1.6, 2.88], ["C", -2.88, 0.65, -1.61], ["C", -0.64, 2.88, -1.61], ["C", 1.61, 2.88, 0.64], ["C", 1.62, 0.65, 2.88]], "0": [["Si", 0.58, -0.42, 1.97], ["Si", -1.98, -0.47, -0.53], ["Si", 0.55, 1.98, -0.46], ["C", -0.63, -1.47, -1.5], ["C", 1.57, -1.48, 0.68], ["C", 1.56, 0.7, -1.51], ["Si", 0.47, -2.59, -0.4], ["Si", 0.47, -0.38, -2.62], ["Si", 2.66, -0.37, -0.41], ["Si", -1.58, 1.66, 1.63], ["C", -2.87, -1.53, 0.69], ["C", -0.61, -1.51, 2.91], ["C", -2.89, 0.72, -1.57], ["C", -0.62, 2.94, -1.55], ["C", 1.63, 0.73, 2.94], ["C", 1.61, 2.96, 0.68]]}}}, "notes": {"on all the methods": ["Charges from +4 to −1 were calculated, in a supercell of 72 atoms whose images lie 9.7 Å apart. There, at one mean-value k-point, away from Γ, VASP relaxed 95 defect structures with PBEsol, and then, with r²SCAN, the best at each charge that the defect held. A relaxation stops, often at its first step in the second functional, once it is predicted to gain under 4 meV more in the first or 8 meV in the second (16 after its first step), and that gain is counted. One that runs out of steps may have up to 50 meV left. The size correction (after Kumagai and Oba) uses a static permittivity of 9.9. Of the structures in PBEsol, 52 began from random distortions, at charges of +3, +2, +1, 0 and −1. Where PBEsol left other forms near the best there, the lowest few were relaxed in r²SCAN too. Last, five in PBEsol began from the best structure of a nearby charge. That stage, with its finds carried to nearby charges, lowered the first supercell's own state by 0.06 eV at +3.", "Only the nearest neighbours are listed, so longer bonds may be left out.", "Every value leaves out spin–orbit coupling, which in r²SCAN hardly changes the host's gap.", "The host was relaxed with its symmetry kept. On a coarser k-mesh that both codes took, VASP's gap with the supercell's PAW files differs from our DFT code's in HSE06 by +0.004 eV (+0.2%), and in DD-RSH-CAM by +0.025 eV (+1.0%).", "DD-RSH-CAM's share of exact exchange comes from the electronic permittivity in r²SCAN, and wasn't made self-consistent. Fitted to the screening in the random-phase approximation on r²SCAN's bands, its inverse range is 1.45 Å⁻¹.", "The search can still miss a lower structure. In 91 settled defects of a random sample, twelve further random starting structures at each charge that they held lowered the least energy at some Fermi level by over 0.1 eV in 11, in r²SCAN's first supercell. The median of those falls was 0.4 eV (17% of the gap), and the largest 1.9 eV. Counting unstable charges too, 27 of 424 states fell by over 0.1 eV. This record's values include no such further random structures.", "At a charge of +3, the stage with random starts replaced the search's earlier state, for a gain of under 0.5 eV. That earlier state didn't go on to any larger supercell or hybrid, where it could be the lower. ", "To scale any error here, 0.1 eV is 4.5% of this crystal's gap in HSE06. The tests and other runs of ours that the methods' notes cite mostly used earlier builds of the programs."], "on r²SCAN": ["At a charge of +4, HSE06's search found another spin lower, by up to 0.89 eV. That may not have been run or counted in r²SCAN, so its energy there may be too high, and a level wrong or missing.", "Aligned by the mean electrostatic potential, HSE06's valence-band top lies 0.49 eV below r²SCAN's, and its conduction-band bottom 0.01 eV above r²SCAN's, whose gap is 1.72 eV with the supercell's settings. Unless it is said below, a deep level stays put while those edges move, so its depth changes by that edge's shift.", "With r²SCAN, VASP also relaxed the states that are stable or nearly so in a larger supercell, of 144 atoms whose images lie 12.7 Å apart, and corrected them likewise. That changed their energies by −0.05 eV at +3, −0.10 eV at +2, 0.00 eV at +1 and +0.02 eV at 0. The results include those changes, while the structures and the relaxation that follows a capture are the first cell's. Any other charge takes the change of the nearest one that was repeated. Counting from the valence-band top, the first cell alone gave (+2/+1) at 1.32 eV; (+1/0) at 2.04 eV. A still larger cell might move the formation energy by up to as much again, either way.", "No negative state was found to be stable in the gap (though the crossing (0/−1) lies only 0.39 eV inside the conduction band).", "At a charge of +2, with three unpaired electrons and 88% of the atoms' spin on one Mn, it has 3 C at 2.07 Å and 4 Si at 2.20 to 2.52 Å, where C had 4 Si at 1.89 Å (of which 1 Si is now 3.45 Å away), and lies 1.5 Å off the site. At a charge of +1, with two unpaired electrons and 87% of the atoms' spin on one Mn, it has 3 Si at 2.14 Å and 3 C at 2.28 Å, where C had 4 Si at 1.89 Å (of which 1 Si is now 2.80 Å away), and lies 1.1 Å off the site. At a charge of 0, with one unpaired electron and 84% of the atoms' spin on one Mn, it has 3 Si at 2.10 Å and 3 C at 2.19 to 2.29 Å, where C had 4 Si at 1.89 Å (of which 1 Si is now 2.81 Å away), and lies 1.2 Å off the site.", "The atoms then move, by 3.4 amu^½ Å in mass-weighted distance, and give 0.66 eV to phonons, so the emission peaks at 0.76 eV. Of that relaxation, 0.12 eV is the correction for the cell's size, mostly for the ions' polarisation beyond it. The motion and its forces are only those within the cell. By the forces that set off that motion, the phonons' mean energy is 51 meV, and so the Huang–Rhys factor is 13. That makes the band 0.43 eV wide at half its height in the cold, and 0.50 eV at 300 K. The two states' parabolas cross 0.22 eV up, which is the classical barrier to capture without light. Any error in HSE06's gap passes into these energies. Stiff modes rule the phonons' mean energy, so the Huang–Rhys factor is a lower bound. This isn't the light of a transition within Mn's own d or f shells, which wasn't calculated. In our tests of an earlier version of this method in GaN, emission peaks were 0.15 to 0.9 eV too low, or 4 to 26% of its gap.", "Where Mn has a partly filled d or f shell, its levels are less sure, since r²SCAN misplaces such a shell.", "With the Fermi level at the valence-band top, the formation energy is 3.77 eV at a charge of +4. By these runs that charge is never stable, and in a larger cell the defect may not keep it.", "The size correction reaches 2.0 eV in the first supercell, so the energy at a charge of +3 is less sure.", "The chemical potentials rest on energies at 0 K in r²SCAN, by our DFT code, of the elements, the host and any competing phases, each relaxed within its symmetry and searched for lower magnetic states in small cells. Those phases were picked from lists of known and predicted crystals by earlier calculations and learned potentials' estimates, so one may have been missed. Unmeasured cells that seem to be only the host with a little of the guest weren't counted.", "The formation energy depends only on the difference between the two chemical potentials, and other pairs may give the same."], "on HSE06": ["Our DFT code then relaxed the perfect cell and eight of the defect's structures in HSE06, on the same lattice. The perfect cell's atoms hardly moved. The valence-band top is the perfect cell's highest level, moved by HSE06's step from its k-point to the true top, and the gap of 2.2 eV is HSE06's by our DFT code.", "At each structure's end our DFT code searched for a lower electronic state, with the net spin free. The atoms were held in that search, so it can miss a state that is lower only once they have moved. At a charge of +4 the state that counts is that search's, with five unpaired electrons, and lies 0.89 eV below the state with one unpaired electron from which the search began, which is part of its gain on relaxing.", "With r²SCAN, VASP also relaxed the states that are stable or nearly so in a larger supercell, of 144 atoms whose images lie 12.7 Å apart, and corrected them likewise. That changed their energies by −0.05 eV at +3, −0.10 eV at +2, 0.00 eV at +1 and +0.02 eV at 0. HSE06 wasn't run in that cell, and its energies at those charges are given the same changes. Any other charge takes the change of the nearest one that was repeated.", "As the Fermi level rises through the gap, the defect's charge goes from +2 to +1, then 0. (+2/+1) lies 1.55 eV above the valence-band top and 0.67 eV below the conduction-band bottom. (+1/0) lies 2.10 eV above the valence-band top and 0.12 eV below the conduction-band bottom. No negative state was found to be stable in the gap.", "At a charge of +2, with three unpaired electrons and 83% of the atoms' spin on one Mn, it has 3 C at 2.08 Å and 4 Si at 2.21 to 2.53 Å, where C had 4 Si at 1.89 Å (of which 1 Si is now 3.40 Å away), and lies 1.5 Å off the site. At a charge of +1, with two unpaired electrons and 86% of the atoms' spin on one Mn, it has 3 Si at 2.15 Å and 3 C at 2.28 Å, where C had 4 Si at 1.89 Å (of which 1 Si is now 2.76 Å away), and lies 1.1 Å off the site. At a charge of 0, with one unpaired electron and 74% of the atoms' spin on one Mn, it has 3 Si at 2.11 Å and 3 C at 2.20 to 2.31 Å, where C had 4 Si at 1.89 Å (of which 1 Si is now 2.75 Å away), and lies 1.1 Å off the site.", "The defect's own relaxation in HSE06 gained 1.04 eV at +4, 0.03 eV at +3, 0.01 eV at +2, 0.01 eV at +1, 0.03 eV at 0 and 0.06 eV at −1.", "At a charge of +1 the defect can capture a hole from the valence-band top, which frees 1.55 eV. The atoms then move, by 3.3 amu^½ Å in mass-weighted distance, and give 0.70 eV to phonons, so the emission peaks at 0.85 eV. Of that relaxation, 0.12 eV is the correction for the cell's size, mostly for the ions' polarisation beyond it. The motion and its forces are only those within the cell. By the forces that set off that motion, the phonons' mean energy is 51 meV, and so the Huang–Rhys factor is 14. That makes the band 0.45 eV wide at half its height in the cold, and 0.51 eV at 300 K. The two states' parabolas cross 0.26 eV up, which is the classical barrier to capture without light. Any error in HSE06's gap passes into these energies. Stiff modes rule the phonons' mean energy, so the Huang–Rhys factor is a lower bound. This isn't the light of a transition within Mn's own d or f shells, which wasn't calculated. This hybrid's light, as it's calculated here, wasn't checked against measurement.", "Where Mn has a partly filled d or f shell, its levels are less sure, since its starting structures and spins come from semilocal functionals, and a hybrid too can misplace such a shell."], "on DD-RSH-CAM": ["Our DFT code then relaxed the perfect cell and eight of the defect's structures in DD-RSH-CAM, on the same lattice. The perfect cell's atoms hardly moved. The valence-band top is the perfect cell's highest level, moved by DD-RSH-CAM's step from its k-point to the true top, and the gap of 2.4 eV is DD-RSH-CAM's by our DFT code. DD-RSH-CAM's share of exact exchange falls from 100% at short range to 15% at long range, which is the inverse of the crystal's electronic permittivity, and is half way between at 0.3 Å.", "At each structure's end our DFT code searched for a lower electronic state, with the net spin free. The atoms were held in that search, so it can miss a state that is lower only once they have moved. At a charge of +4 the state that counts is that search's, with five unpaired electrons, and lies 2.20 eV below the state with one unpaired electron from which the search began, which is part of its gain on relaxing.", "With r²SCAN, VASP also relaxed the states that are stable or nearly so in a larger supercell, of 144 atoms whose images lie 12.7 Å apart, and corrected them likewise. That changed their energies by −0.05 eV at +3, −0.10 eV at +2, 0.00 eV at +1 and +0.02 eV at 0. DD-RSH-CAM wasn't run in that cell, and its energies at those charges are given the same changes. Any other charge takes the change of the nearest one that was repeated.", "As the Fermi level rises through the gap, the defect's charge goes from +3 to +2, then +1, then 0. (+3/+2) lies 0.29 eV above the valence-band top and 2.16 eV below the conduction-band bottom. (+2/+1) lies 1.90 eV above the valence-band top and 0.54 eV below the conduction-band bottom. (+1/0) isn't settled: at a charge of 0, a further electron may well be held like the one before it, but this method can't show by how much. It isn't known whether the defect can turn negative.", "That puts (+2/+1) 0.81 eV and (+1/0) 0.16 eV below HSE06's conduction-band bottom.", "At a charge of +3, with four unpaired electrons and 83% of the atoms' spin on one Mn, it has 3 C at 2.08 to 2.15 Å and 3 Si at 2.24 to 2.36 Å, where C had 4 Si at 1.89 Å (of which 1 Si is now 3.34 Å away), and lies 1.4 Å off the site. At a charge of +2, with three unpaired electrons and 79% of the atoms' spin on one Mn, it has 3 C at 2.10 Å and 3 Si at 2.23 Å, where C had 4 Si at 1.89 Å (of which 1 Si is now 3.32 Å away), and lies 1.4 Å off the site. At a charge of +1, with two unpaired electrons and 71% of the atoms' spin on one Mn, it has 3 Si at 2.20 Å and 3 C at 2.25 Å, where C had 4 Si at 1.89 Å (of which 1 Si is now 2.87 Å away), and lies 1.1 Å off the site.", "The defect's own relaxation in DD-RSH-CAM gained 2.60 eV at +4, 0.12 eV at +3, 0.08 eV at +2, 0.14 eV at +1, 0.21 eV at 0 and 0.23 eV at −1.", "At a charge of +1 the defect can capture a hole from the valence-band top, which frees 1.90 eV. Of that relaxation, 0.11 eV is the correction for the cell's size, mostly for the ions' polarisation beyond it. The motion and its forces are only those within the cell. By the forces that set off that motion, the phonons' mean energy is 57 meV, and so the Huang–Rhys factor is 7.8. That makes the band 0.37 eV wide at half its height in the cold, and 0.42 eV at 300 K. The two states' parabolas cross 1.2 eV up, which is the classical barrier to capture without light. Any error in DD-RSH-CAM's gap passes into these energies. Stiff modes rule the phonons' mean energy, so the Huang–Rhys factor is a lower bound. This isn't the light of a transition within Mn's own d or f shells, which wasn't calculated. This hybrid's light, as it's calculated here, wasn't checked against measurement.", "Where Mn has a partly filled d or f shell, its levels are less sure, since its starting structures and spins come from semilocal functionals, and a hybrid too can misplace such a shell. That near the valence-band top, and at so high a charge, (+3/+2) may not lie in the gap at all, given the error of the correction for the cell's size.", "These further numbers aren't settled. By DD-RSH-CAM's own states, at +4, +3, +2, +1, 0 and −1, (+1/0) lies 0.08 eV inside the conduction band. The energy of so spread an electron depends on the cell. At its one k-point, the perfect crystal's lowest empty level lies 0.74 eV above the conduction-band bottom, and the electron gains up to 0.31 eV by exchange with itself."]}, "run_times": ["HSE06 single point, with a search for lower states, in our DFT code (72 atoms): 85 s on 8 vCPUs (AMD EPYC).", "HSE06 relaxation, with a search for lower states, in our DFT code (72 atoms): 34 s on 8 vCPUs (AMD EPYC).", "HSE06 band edges of the host in our DFT code (2 atoms): 5 s on 16 vCPUs (AMD EPYC).", "HSE06 relaxation, with a search for lower states, in our DFT code, 8 runs (72 atoms): 16 to 53 s each on one H200.", "DD-RSH-CAM single point, with a search for lower states, in our DFT code (72 atoms): 107 s on 8 vCPUs (AMD EPYC).", "DD-RSH-CAM relaxation, with a search for lower states, in our DFT code (72 atoms): 48 s on 8 vCPUs (AMD EPYC).", "DD-RSH-CAM band edges of the host in our DFT code (2 atoms): 7 s on 16 vCPUs (AMD EPYC).", "DD-RSH-CAM relaxation, with a search for lower states, in our DFT code, 8 runs (72 atoms): 23 to 44 s each on one H200.", "HSE06 single point, with a search for lower states, in our DFT code (72 atoms): 11 s on one H200.", "DD-RSH-CAM single point, with a search for lower states, in our DFT code (72 atoms): 30 s on one H200.", "HSE06 single point of a reference in our DFT code, 2 runs (4 to 29 atoms): 16 to 1,028 s each on 8 vCPUs (AMD EPYC, Intel Xeon).", "r²SCAN single point, with a search for lower states, in our DFT code, 4 runs (72 atoms): 32 to 59 s each on 8 vCPUs (AMD EPYC, Intel Xeon).", "r²SCAN single point of a reference in our DFT code, 2 runs (4 to 29 atoms): 4 to 75 s each on 8 vCPUs (AMD EPYC)."]}